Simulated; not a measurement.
{"material": "amorphous Al₀.₈Si₀.₂O₁.₆ on InGaAs₂", "family": "amorphous insulators on silicon, germanium and other cubic channels", "design": {"channel": "InGaAs2", "host": "Al", "guest": "Si", "share": 0.2, "nitrogen": 0}, "what": "one periodic stack of amorphous Al₀.₈Si₀.₂O₁.₆ and InGaAs₂(001), with two interfaces", "formula": "Al52Ga24In24As40O116Si13", "method": "A stack is periodic, with two abrupt interfaces on InGaAs₂(001), and has no native oxide, interlayer, hydrogen or fixed charge. Both of the channel's faces end in Ga and In. The insulator has just enough extra anions to take the electrons of the faces' cut bonds. The channel is an unstrained, ordered cell of eight atoms, and not a random alloy. The insulator was melted and quenched between the faces by the learned potential PET-MAD, with every mass set to 25 u, under restraints that keep the channel whole, its back bonds free of anions, the anions apart and the film unpolarised. Then r²SCAN relaxed it for up to about eight steps at one k-point, with the channel's inner planes held, and lined up the two sides by the potentials at their atoms. The insulator's edges are medians over 6 cells of the glass alone, which PET-MAD quenched and r²SCAN relaxed. They are from PBE0 with 1/ε∞ of exact exchange, in one snapshot of PET-MAD's zero-point and 300 K vibrations. The channel's edges are HSE06's at r²SCAN's lattice, with the valence edge raised as spin–orbit coupling raises r²SCAN's. The code is our DFT code, but for the channel's lattice and spin–orbit shift and the glass's ε∞, which are VASP's.", "check_against_measurements": {"summary": "This method failed its check, against internal photoemission from one group on 12 channels and photoemission from seven groups on silicon. Between channels, a change in the insulator's conduction edge over the channel's valence edge was 0.68 eV off (root mean square), where 0.5 was allowed and predicting no change gives 0.70. A change of insulator was 0.69 eV off for electrons, against 0.64, and 0.87 for holes, against 0.92. Without silica, both were about twice as far off as predicting no change. Against internal photoemission, the conduction edges of insulators other than silica lay 0.5 eV too low on silicon, on average, and 0.5 eV too high on germanium. Barriers for holes were 0.7 eV too high on average, and Al₂O₃'s and HfO₂'s on silicon 0.9 to 2.3 eV too high. Nine of the alloy channels weren't compared, SiGe among them. The channel's gap, which the barrier for electrons subtracts, is unchecked, as are the density, the permittivity and the bonds.", "properties": {}}, "caveats": ["The potential feels no long-range field, and it sets where the ions near the interface end up, and so the interface's dipole. Melting eight pairs again in r²SCAN moved their mean barriers by up to 0.7 eV, and the standard errors leave that out.", "A stack has a gap if r²SCAN gives it over 0.3 eV at its one k-point. The others are averaged in, and the mean is unsound if they are the majority.", "By our own rule, a cell is partly crystallised if its cations' strongest Bragg peak is over half a perfect crystal's. Glassy ones have 0.15 to 0.4 of it, and some lie between.", "The hybrid's gaps of these glasses can miss those of real films by about 2 eV either way. Silica's is 9.9 eV against a measured 8.9 (Afanas'ev and Stesmans, 2000)."], "against_photoemission": "This very pair wasn't compared. In the check's Al₂O₃ on InGaAs₂, the insulator's conduction edge over the channel's valence edge is 0.27 eV below one group's measured value, and the barrier for holes is 1.33 eV above what follows from that group's gap of the insulator. This design may miss by another amount.", "this_stack": {"electron_barrier_ev": 3.932, "hole_barrier_ev": 3.081, "r2scan_gap_at_one_k_point_ev": 1.41}, "mean_of_all_stacks": {"electron_barrier_ev": 3.652, "hole_barrier_ev": 3.361, "percent_with_a_gap": 100.0}, "partly_crystallised": false, "strongest_bragg_peak_of_the_cations": 0.167, "mean_atom_of_the_channel_faces": {"bonds_to_insulator_anions": 2.125, "bonds_to_insulator_cations": 0.438, "bonds_along_the_face": 0.0, "share_with_under_four_bonds": 0.125}, "largest_force_left_ev_angstrom": 0.088, "quench_ps": 13.8, "structure_from_learned_potential": {"lattice_angstrom": [[11.782, 0.0, 0.0], [0.0, 11.782, 0.0], [0.0, 0.0, 34.371]], "sites_fractional": [["Ga", 0.039, 0.9978, 0.4182], ["In", 0.2729, 0.3123, 0.423], ["Ga", 0.9705, 0.5709, 0.4388], ["In", 0.2928, 0.7502, 0.4392], ["Ga", 0.4832, 0.019, 0.4184], ["In", 0.7355, 0.2227, 0.4202], ["Ga", 0.5008, 0.4895, 0.4187], ["In", 0.7698, 0.8304, 0.4369], ["As", 0.0958, 0.4033, 0.3915], ["As", 0.3705, 0.1505, 0.3817], ["As", 0.1418, 0.853, 0.3825], ["As", 0.3934, 0.6335, 0.3832], ["As", 0.6273, 0.3731, 0.381], ["As", 0.9011, 0.122, 0.384], ["As", 0.6085, 0.8822, 0.3856], ["As", 0.8691, 0.6659, 0.3878], ["Ga", 0.0082, 0.26, 0.3439], ["In", 0.2499, 0.0015, 0.3418], ["Ga", 0.0051, 0.7547, 0.342], ["In", 0.2468, 0.5031, 0.3444], ["Ga", 0.503, 0.2538, 0.3401], ["In", 0.7526, 0.0012, 0.3424], ["Ga", 0.505, 0.7545, 0.3411], ["In", 0.7612, 0.514, 0.3433], ["As", 0.1151, 0.125, 0.2999], ["As", 0.385, 0.375, 0.2999], ["As", 0.1151, 0.625, 0.2999], ["As", 0.385, 0.875, 0.2999], ["As", 0.6151, 0.125, 0.2999], ["As", 0.885, 0.375, 0.2999], ["As", 0.6151, 0.625, 0.2999], ["As", 0.885, 0.875, 0.2999], ["Ga", 0.0, 0.0, 0.2571], ["In", 0.25, 0.25, 0.2571], ["Ga", 0.0, 0.5, 0.2571], ["In", 0.25, 0.75, 0.2571], ["Ga", 0.5, 0.0, 0.2571], ["In", 0.75, 0.25, 0.2571], ["Ga", 0.5, 0.5, 0.2571], ["In", 0.75, 0.75, 0.2571], ["As", 0.1151, 0.375, 0.2142], ["As", 0.385, 0.125, 0.2142], ["As", 0.1151, 0.875, 0.2142], ["As", 0.385, 0.625, 0.2142], ["As", 0.6151, 0.375, 0.2142], ["As", 0.885, 0.125, 0.2142], ["As", 0.6151, 0.875, 0.2142], ["As", 0.885, 0.625, 0.2142], ["Ga", 0.0, 0.25, 0.1714], ["In", 0.25, 0.0, 0.1714], ["Ga", 0.0, 0.75, 0.1714], ["In", 0.25, 0.5, 0.1714], ["Ga", 0.5, 0.25, 0.1714], ["In", 0.75, 0.0, 0.1714], ["Ga", 0.5, 0.75, 0.1714], ["In", 0.75, 0.5, 0.1714], ["As", 0.1151, 0.125, 0.1285], ["As", 0.385, 0.375, 0.1285], ["As", 0.1151, 0.625, 0.1285], ["As", 0.385, 0.875, 0.1285], ["As", 0.6151, 0.125, 0.1285], ["As", 0.885, 0.375, 0.1285], ["As", 0.6151, 0.625, 0.1285], ["As", 0.885, 0.875, 0.1285], ["Ga", 0.9934, 0.0075, 0.087], ["In", 0.2524, 0.2539, 0.0869], ["Ga", 0.9985, 0.5054, 0.0848], ["In", 0.2511, 0.7457, 0.0848], ["Ga", 0.5061, 0.9979, 0.086], ["In", 0.7411, 0.2583, 0.084], ["Ga", 0.4998, 0.5006, 0.086], ["In", 0.7468, 0.7513, 0.0847], ["As", 0.1245, 0.3838, 0.045], ["As", 0.4158, 0.1482, 0.0463], ["As", 0.11, 0.8798, 0.0478], ["As", 0.3798, 0.6099, 0.0415], ["As", 0.6272, 0.407, 0.039], ["As", 0.8772, 0.1317, 0.042], ["As", 0.6038, 0.8677, 0.0388], ["As", 0.886, 0.6351, 0.0398], ["Ga", 0.0145, 0.2555, 0.0036], ["In", 0.25, 0.0307, 0.0245], ["Ga", 0.0046, 0.7635, 0.9983], ["In", 0.2682, 0.4672, 0.9924], ["Ga", 0.5078, 0.2924, 0.9976], ["In", 0.7771, 0.9658, 0.005], ["Ga", 0.4833, 0.7302, 0.9963], ["In", 0.74, 0.5581, 0.9872], ["O", 0.8041, 0.8938, 0.7137], ["O", 0.3756, 0.4354, 0.4447], ["Al", 0.8018, 0.7712, 0.686], ["O", 0.1008, 0.1824, 0.6412], ["O", 0.4768, 0.359, 0.7371], ["Al", 0.1413, 0.3043, 0.6113], ["Al", 0.6971, 0.7885, 0.6132], ["Al", 0.3862, 0.5497, 0.9001], ["Al", 0.3067, 0.9437, 0.663], ["O", 0.4799, 0.0493, 0.9514], ["O", 0.5624, 0.852, 0.6054], ["O", 0.7666, 0.1967, 0.4772], ["Al", 0.9933, 0.1721, 0.7659], ["O", 0.4185, 0.4533, 0.6021], ["O", 0.8883, 0.851, 0.9738], ["O", 0.6449, 0.4997, 0.6931], ["O", 0.2434, 0.7006, 0.761], ["O", 0.6921, 0.3828, 0.8768], ["O", 0.2983, 0.5664, 0.942], ["Al", 0.1842, 0.5565, 0.75], ["O", 0.4709, 0.0392, 0.578], ["O", 0.0369, 0.7944, 0.741], ["O", 0.8458, 0.2118, 0.7694], ["Al", 0.5306, 0.3642, 0.6215], ["Al", 0.3294, 0.1862, 0.8593], ["Al", 0.425, 0.5438, 0.4963], ["O", 0.6244, 0.3056, 0.8083], ["O", 0.9893, 0.1379, 0.941], ["Al", 0.247, 0.7079, 0.951], ["O", 0.639, 0.067, 0.6233], ["O", 0.8181, 0.1397, 0.6825], ["O", 0.3571, 0.9325, 0.4443], ["Si", 0.6035, 0.583, 0.6568], ["Al", 0.9822, 0.6693, 0.7175], ["O", 0.3135, 0.0704, 0.8303], ["O", 0.556, 0.5491, 0.4644], ["O", 0.7244, 0.9583, 0.4793], ["Al", 0.5886, 0.9798, 0.9299], ["Al", 0.08, 0.036, 0.6288], ["O", 0.1119, 0.9342, 0.8626], ["O", 0.5161, 0.0966, 0.5101], ["Al", 0.3887, 0.8203, 0.8884], ["Al", 0.3772, 0.5856, 0.6188], ["O", 0.2672, 0.8792, 0.7046], ["Al", 0.7037, 0.3086, 0.9246], ["O", 0.8031, 0.8947, 0.5548], ["O", 0.1503, 0.6924, 0.5479], ["O", 0.6042, 0.6705, 0.9634], ["Al", 0.2319, 0.9528, 0.8271], ["Al", 0.3548, 0.3519, 0.7064], ["O", 0.8594, 0.4144, 0.7394], ["O", 0.7, 0.1344, 0.5411], ["O", 0.6867, 0.6944, 0.6578], ["O", 0.1342, 0.3906, 0.6585], ["O", 0.1108, 0.1299, 0.002], ["O", 0.2537, 0.4797, 0.7866], ["Si", 0.9263, 0.9523, 0.5504], ["O", 0.9261, 0.9188, 0.8127], ["O", 0.8305, 0.4614, 0.5934], ["Si", 0.9041, 0.1335, 0.9048], ["Al", 0.8309, 0.1845, 0.5234], ["O", 0.4729, 0.2358, 0.8702], ["O", 0.0204, 0.3483, 0.5898], ["O", 0.4254, 0.6204, 0.8024], ["O", 0.2717, 0.4817, 0.7095], ["Al", 0.7335, 0.1739, 0.6394], ["O", 0.0639, 0.1041, 0.8073], ["O", 0.1741, 0.8643, 0.4781], ["O", 0.6669, 0.483, 0.7704], ["O", 0.2528, 0.2472, 0.7075], ["O", 0.9284, 0.0707, 0.5274], ["O", 0.079, 0.9233, 0.9386], ["O", 0.2542, 0.0308, 0.9627], ["O", 0.7517, 0.763, 0.9081], ["O", 0.7704, 0.4032, 0.956], ["O", 0.7256, 0.9698, 0.9448], ["Al", 0.0866, 0.2352, 0.8338], ["Si", 0.0958, 0.847, 0.9005], ["O", 0.049, 0.6877, 0.4645], ["O", 0.1076, 0.5951, 0.7004], ["O", 0.624, 0.5009, 0.618], ["Al", 0.7513, 0.5231, 0.731], ["O", 0.5655, 0.8765, 0.53], ["O", 0.5441, 0.8669, 0.9024], ["O", 0.8896, 0.9968, 0.8913], ["O", 0.3796, 0.6814, 0.5803], ["O", 0.4524, 0.4175, 0.819], ["O", 0.5113, 0.2781, 0.5778], ["Al", 0.5446, 0.4029, 0.7784], ["Al", 0.9127, 0.4355, 0.9393], ["O", 0.6935, 0.2928, 0.7277], ["O", 0.1264, 0.692, 0.9784], ["O", 0.9765, 0.0354, 0.7406], ["O", 0.7844, 0.1906, 0.9134], ["Al", 0.5873, 0.3453, 0.6964], ["O", 0.1583, 0.0657, 0.4463], ["Al", 0.2892, 0.7195, 0.5391], ["O", 0.5731, 0.2656, 0.946], ["O", 0.9934, 0.8324, 0.525], ["Al", 0.866, 0.6653, 0.8998], ["Al", 0.8877, 0.0054, 0.6987], ["Si", 0.1862, 0.515, 0.6725], ["O", 0.8119, 0.5793, 0.8635], ["O", 0.97, 0.7797, 0.8985], ["O", 0.7258, 0.516, 0.5271], ["O", 0.5215, 0.6425, 0.5265], ["O", 0.2107, 0.9749, 0.6287], ["Al", 0.1035, 0.0575, 0.9572], ["O", 0.4735, 0.4291, 0.8986], ["Si", 0.8875, 0.3401, 0.5858], ["O", 0.9901, 0.9667, 0.6626], ["O", 0.6442, 0.2908, 0.6503], ["O", 0.9112, 0.3964, 0.89], ["Si", 0.018, 0.6983, 0.555], ["Al", 0.1846, 0.8268, 0.7402], ["O", 0.3813, 0.3415, 0.9693], ["O", 0.9744, 0.1678, 0.8653], ["Si", 0.5298, 0.9851, 0.6176], ["Al", 0.6528, 0.0918, 0.4869], ["Al", 0.3327, 0.7285, 0.7999], ["Al", 0.8403, 0.252, 0.7184], ["Al", 0.8441, 0.8819, 0.9237], ["Al", 0.0031, 0.9155, 0.7708], ["O", 0.3839, 0.429, 0.5225], ["O", 0.3421, 0.9576, 0.8984], ["O", 0.9788, 0.7413, 0.596], ["O", 0.4744, 0.6209, 0.6561], ["O", 0.3733, 0.7836, 0.9629], ["Al", 0.4314, 0.9788, 0.5294], ["O", 0.7274, 0.7353, 0.488], ["O", 0.4654, 0.6806, 0.8945], ["O", 0.3, 0.5439, 0.8593], ["O", 0.6903, 0.6903, 0.5764], ["Al", 0.645, 0.6146, 0.4998], ["O", 0.3308, 0.177, 0.9144], ["O", 0.2586, 0.292, 0.584], ["Al", 0.9519, 0.8392, 0.6333], ["Al", 0.5522, 0.3511, 0.8531], ["O", 0.3676, 0.8451, 0.5394], ["Al", 0.497, 0.7653, 0.558], ["O", 0.2122, 0.2725, 0.8542], ["O", 0.8714, 0.3274, 0.5365], ["O", 0.1656, 0.9109, 0.7829], ["O", 0.8447, 0.4088, 0.8151], ["O", 0.2117, 0.769, 0.9044], ["O", 0.5981, 0.1099, 0.4378], ["Al", 0.1206, 0.2558, 0.6869], ["Si", 0.0409, 0.8167, 0.4789], ["O", 0.8296, 0.2292, 0.6047], ["Al", 0.7064, 0.8615, 0.5179], ["O", 0.9479, 0.5958, 0.5369], ["Si", 0.349, 0.5112, 0.8174], ["Si", 0.3542, 0.0496, 0.9317], ["Si", 0.248, 0.9882, 0.4705], ["O", 0.3298, 0.8288, 0.8365], ["Al", 0.9627, 0.4318, 0.7782], ["Al", 0.4385, 0.2941, 0.9209], ["O", 0.8878, 0.585, 0.9421], ["Al", 0.7175, 0.5451, 0.5788], ["O", 0.0405, 0.3114, 0.7923], ["O", 0.9562, 0.896, 0.4527], ["O", 0.3022, 0.039, 0.5084], ["O", 0.8272, 0.648, 0.7227], ["Si", 0.8165, 0.4431, 0.8603], ["Al", 0.9834, 0.0163, 0.8437], ["Al", 0.6014, 0.7318, 0.9153], ["O", 0.946, 0.7375, 0.6726], ["O", 0.9017, 0.4706, 0.4689], ["O", 0.0352, 0.5544, 0.7646], ["O", 0.2401, 0.5797, 0.6371], ["O", 0.4562, 0.3532, 0.6678], ["Al", 0.8723, 0.4787, 0.518], ["O", 0.8028, 0.858, 0.6371], ["O", 0.0008, 0.2456, 0.7171], ["Al", 0.5602, 0.1505, 0.5573], ["O", 0.9956, 0.9654, 0.5909], ["Al", 0.749, 0.3299, 0.7795], ["Al", 0.3753, 0.3591, 0.5654], ["O", 0.4452, 0.9774, 0.6537], ["O", 0.3204, 0.6569, 0.491], ["O", 0.0087, 0.3653, 0.9672]]}, "structure_after_r2scan": {"lattice_angstrom": [[11.782, 0.0, 0.0], [0.0, 11.782, 0.0], [0.0, 0.0, 34.371]], "sites_fractional": [["Ga", 0.0347, 0.9872, 0.421], ["In", 0.2667, 0.3005, 0.4254], ["Ga", 0.9641, 0.5528, 0.4392], ["In", 0.289, 0.7311, 0.4422], ["Ga", 0.4748, 0.0085, 0.421], ["In", 0.7214, 0.2094, 0.4232], ["Ga", 0.4976, 0.4782, 0.4156], ["In", 0.7614, 0.8165, 0.4394], ["As", 0.0919, 0.3956, 0.3927], ["As", 0.3662, 0.1429, 0.3826], ["As", 0.1386, 0.8459, 0.3833], ["As", 0.391, 0.6289, 0.3834], ["As", 0.6248, 0.3602, 0.3798], ["As", 0.8968, 0.1177, 0.3873], ["As", 0.6051, 0.8774, 0.3868], ["As", 0.8649, 0.6576, 0.3887], ["Ga", 0.0031, 0.2541, 0.345], ["In", 0.2448, 0.9959, 0.3425], ["Ga", 0.0006, 0.7511, 0.3429], ["In", 0.2423, 0.4988, 0.3454], ["Ga", 0.4968, 0.2467, 0.34], ["In", 0.7505, 0.998, 0.344], ["Ga", 0.5031, 0.7528, 0.3414], ["In", 0.7572, 0.5088, 0.3441], ["As", 0.1151, 0.125, 0.2999], ["As", 0.385, 0.375, 0.2999], ["As", 0.1151, 0.625, 0.2999], ["As", 0.385, 0.875, 0.2999], ["As", 0.6151, 0.125, 0.2999], ["As", 0.885, 0.375, 0.2999], ["As", 0.6151, 0.625, 0.2999], ["As", 0.885, 0.875, 0.2999], ["Ga", 0.0, 0.0, 0.2571], ["In", 0.25, 0.25, 0.2571], ["Ga", 0.0, 0.5, 0.2571], ["In", 0.25, 0.75, 0.2571], ["Ga", 0.5, 0.0, 0.2571], ["In", 0.75, 0.25, 0.2571], ["Ga", 0.5, 0.5, 0.2571], ["In", 0.75, 0.75, 0.2571], ["As", 0.1151, 0.375, 0.2142], ["As", 0.385, 0.125, 0.2142], ["As", 0.1151, 0.875, 0.2142], ["As", 0.385, 0.625, 0.2142], ["As", 0.6151, 0.375, 0.2142], ["As", 0.885, 0.125, 0.2142], ["As", 0.6151, 0.875, 0.2142], ["As", 0.885, 0.625, 0.2142], ["Ga", 0.0, 0.25, 0.1714], ["In", 0.25, 0.0, 0.1714], ["Ga", 0.0, 0.75, 0.1714], ["In", 0.25, 0.5, 0.1714], ["Ga", 0.5, 0.25, 0.1714], ["In", 0.75, 0.0, 0.1714], ["Ga", 0.5, 0.75, 0.1714], ["In", 0.75, 0.5, 0.1714], ["As", 0.1151, 0.125, 0.1285], ["As", 0.385, 0.375, 0.1285], ["As", 0.1151, 0.625, 0.1285], ["As", 0.385, 0.875, 0.1285], ["As", 0.6151, 0.125, 0.1285], ["As", 0.885, 0.375, 0.1285], ["As", 0.6151, 0.625, 0.1285], ["As", 0.885, 0.875, 0.1285], ["Ga", 0.9933, 0.0049, 0.0868], ["In", 0.2542, 0.2516, 0.0874], ["Ga", 0.9975, 0.5041, 0.085], ["In", 0.2522, 0.743, 0.0846], ["Ga", 0.5078, 0.9939, 0.086], ["In", 0.7434, 0.2553, 0.0836], ["Ga", 0.4994, 0.5, 0.0854], ["In", 0.7474, 0.7481, 0.0841], ["As", 0.117, 0.3739, 0.0458], ["As", 0.413, 0.1404, 0.0466], ["As", 0.1054, 0.8724, 0.0477], ["As", 0.3711, 0.5996, 0.0403], ["As", 0.6223, 0.3981, 0.0387], ["As", 0.8734, 0.1218, 0.041], ["As", 0.5981, 0.8585, 0.0381], ["As", 0.8822, 0.625, 0.0397], ["Ga", 0.011, 0.2417, 0.0035], ["In", 0.2446, 0.0256, 0.0254], ["Ga", 0.0009, 0.7534, 0.9983], ["In", 0.2582, 0.4461, 0.9925], ["Ga", 0.5022, 0.2777, 0.9984], ["In", 0.772, 0.9538, 0.0038], ["Ga", 0.4751, 0.712, 0.9929], ["In", 0.7364, 0.5385, 0.9869], ["O", 0.7922, 0.8565, 0.7135], ["O", 0.3743, 0.425, 0.4441], ["Al", 0.7874, 0.7266, 0.6903], ["O", 0.0865, 0.151, 0.6412], ["O", 0.4606, 0.3144, 0.7397], ["Al", 0.1265, 0.2745, 0.6117], ["Al", 0.6621, 0.7542, 0.6228], ["Al", 0.3785, 0.522, 0.9002], ["Al", 0.2984, 0.9297, 0.6712], ["O", 0.4696, 0.024, 0.9524], ["O", 0.5427, 0.836, 0.6225], ["O", 0.7536, 0.1827, 0.4795], ["Al", 0.9815, 0.1361, 0.7657], ["O", 0.4031, 0.4187, 0.6033], ["O", 0.879, 0.833, 0.974], ["O", 0.626, 0.4598, 0.6971], ["O", 0.2305, 0.664, 0.7647], ["O", 0.681, 0.3569, 0.8779], ["O", 0.2898, 0.5425, 0.942], ["Al", 0.1736, 0.5203, 0.7521], ["O", 0.4474, 0.0053, 0.5835], ["O", 0.0269, 0.7586, 0.7426], ["O", 0.8337, 0.1735, 0.7705], ["Al", 0.5119, 0.3279, 0.624], ["Al", 0.318, 0.1547, 0.8608], ["Al", 0.4179, 0.506, 0.4928], ["O", 0.6113, 0.2649, 0.8111], ["O", 0.9763, 0.1094, 0.9418], ["Al", 0.2364, 0.6828, 0.9504], ["O", 0.6204, 0.0544, 0.6186], ["O", 0.8031, 0.1033, 0.6828], ["O", 0.3527, 0.9208, 0.4458], ["Si", 0.5841, 0.5426, 0.6611], ["Al", 0.9708, 0.628, 0.7222], ["O", 0.3009, 0.0409, 0.8309], ["O", 0.5589, 0.5219, 0.4618], ["O", 0.7074, 0.9389, 0.4818], ["Al", 0.5778, 0.9545, 0.9305], ["Al", 0.0716, 0.0026, 0.6288], ["O", 0.1009, 0.9071, 0.8633], ["O", 0.5111, 0.0575, 0.517], ["Al", 0.3797, 0.7924, 0.8936], ["Al", 0.3631, 0.5519, 0.6199], ["O", 0.2644, 0.8502, 0.7105], ["Al", 0.6959, 0.2829, 0.9259], ["O", 0.809, 0.8756, 0.5541], ["O", 0.1472, 0.6648, 0.547], ["O", 0.5969, 0.6489, 0.9626], ["Al", 0.2239, 0.9201, 0.8288], ["Al", 0.3387, 0.3104, 0.7088], ["O", 0.8443, 0.3769, 0.7404], ["O", 0.6932, 0.1176, 0.5434], ["O", 0.6658, 0.6549, 0.6648], ["O", 0.1246, 0.3554, 0.6605], ["O", 0.1105, 0.121, 0.9996], ["O", 0.2401, 0.4421, 0.7888], ["Si", 0.9272, 0.9413, 0.5488], ["O", 0.9143, 0.8864, 0.8134], ["O", 0.8144, 0.4477, 0.5954], ["Si", 0.8937, 0.1058, 0.9048], ["Al", 0.822, 0.1702, 0.5247], ["O", 0.4618, 0.203, 0.873], ["O", 0.0063, 0.3349, 0.5942], ["O", 0.4127, 0.5843, 0.8033], ["O", 0.2605, 0.4435, 0.7119], ["Al", 0.7225, 0.1497, 0.6401], ["O", 0.0514, 0.0709, 0.8072], ["O", 0.1709, 0.8434, 0.4769], ["O", 0.6514, 0.4413, 0.7733], ["O", 0.2362, 0.2062, 0.7093], ["O", 0.9181, 0.0555, 0.5232], ["O", 0.0695, 0.8992, 0.9393], ["O", 0.2451, 0.999, 0.9647], ["O", 0.7424, 0.7369, 0.9072], ["O", 0.7652, 0.3766, 0.9571], ["O", 0.7156, 0.9456, 0.9442], ["Al", 0.0768, 0.2021, 0.8335], ["Si", 0.0843, 0.8217, 0.9013], ["O", 0.0457, 0.6698, 0.4632], ["O", 0.0988, 0.5601, 0.703], ["O", 0.6078, 0.4638, 0.6218], ["Al", 0.7345, 0.4843, 0.7341], ["O", 0.5683, 0.8444, 0.542], ["O", 0.5345, 0.8406, 0.9035], ["O", 0.8786, 0.9693, 0.8911], ["O", 0.3744, 0.6461, 0.5808], ["O", 0.4392, 0.3803, 0.8207], ["O", 0.4962, 0.2423, 0.5806], ["Al", 0.5304, 0.3584, 0.7805], ["Al", 0.9053, 0.4112, 0.9391], ["O", 0.678, 0.2526, 0.7302], ["O", 0.1209, 0.6741, 0.9803], ["O", 0.9658, 0.998, 0.7401], ["O", 0.7744, 0.1646, 0.9131], ["Al", 0.57, 0.305, 0.6992], ["O", 0.1539, 0.0506, 0.4504], ["Al", 0.2874, 0.6828, 0.5386], ["O", 0.5646, 0.2431, 0.9477], ["O", 0.9956, 0.8128, 0.5249], ["Al", 0.8561, 0.6395, 0.8986], ["Al", 0.8755, 0.9684, 0.6984], ["Si", 0.1761, 0.4795, 0.6746], ["O", 0.8036, 0.5511, 0.8625], ["O", 0.9593, 0.754, 0.8993], ["O", 0.7162, 0.5021, 0.5298], ["O", 0.5111, 0.6069, 0.5233], ["O", 0.2019, 0.9445, 0.6361], ["Al", 0.0948, 0.0342, 0.9579], ["O", 0.4626, 0.3991, 0.8991], ["Si", 0.874, 0.3264, 0.5884], ["O", 0.9714, 0.9283, 0.6596], ["O", 0.6286, 0.2582, 0.6533], ["O", 0.9014, 0.3695, 0.8902], ["Si", 0.0166, 0.684, 0.5553], ["Al", 0.1761, 0.7906, 0.7433], ["O", 0.3729, 0.3209, 0.9705], ["O", 0.965, 0.1384, 0.8655], ["Si", 0.5088, 0.9681, 0.6245], ["Al", 0.6417, 0.0751, 0.4915], ["Al", 0.3202, 0.6929, 0.804], ["Al", 0.8251, 0.2151, 0.7196], ["Al", 0.8327, 0.8562, 0.9236], ["Al", 0.9933, 0.881, 0.7721], ["O", 0.3802, 0.3939, 0.5219], ["O", 0.3316, 0.9323, 0.8994], ["O", 0.9892, 0.7303, 0.5972], ["O", 0.4561, 0.5821, 0.659], ["O", 0.3673, 0.7595, 0.9557], ["Al", 0.4205, 0.9455, 0.5351], ["O", 0.7165, 0.7174, 0.4898], ["O", 0.4599, 0.6505, 0.8938], ["O", 0.2888, 0.5132, 0.8603], ["O", 0.6372, 0.6602, 0.5842], ["Al", 0.6381, 0.591, 0.498], ["O", 0.3162, 0.1505, 0.9168], ["O", 0.2402, 0.2656, 0.5822], ["Al", 0.9365, 0.7908, 0.6384], ["Al", 0.5402, 0.3186, 0.8554], ["O", 0.3696, 0.8045, 0.5354], ["Al", 0.4972, 0.7186, 0.5579], ["O", 0.2008, 0.2405, 0.8549], ["O", 0.8617, 0.3138, 0.5389], ["O", 0.1534, 0.8757, 0.7854], ["O", 0.832, 0.3733, 0.816], ["O", 0.1975, 0.7411, 0.9045], ["O", 0.5829, 0.1019, 0.4429], ["Al", 0.1061, 0.22, 0.6873], ["Si", 0.0372, 0.7976, 0.4786], ["O", 0.816, 0.2154, 0.6073], ["Al", 0.701, 0.8433, 0.5215], ["O", 0.9379, 0.5846, 0.5389], ["Si", 0.3371, 0.4754, 0.8187], ["Si", 0.343, 0.0226, 0.9333], ["Si", 0.2437, 0.9698, 0.4735], ["O", 0.3198, 0.7968, 0.8393], ["Al", 0.9483, 0.3951, 0.7789], ["Al", 0.427, 0.2658, 0.9226], ["O", 0.876, 0.5603, 0.9414], ["Al", 0.6914, 0.5184, 0.5814], ["O", 0.0289, 0.2767, 0.7919], ["O", 0.9515, 0.8794, 0.4535], ["O", 0.2926, 0.008, 0.5138], ["O", 0.8125, 0.609, 0.7275], ["Si", 0.8054, 0.4144, 0.8607], ["Al", 0.9718, 0.9851, 0.844], ["Al", 0.5933, 0.7051, 0.9138], ["O", 0.9307, 0.6896, 0.6761], ["O", 0.8884, 0.4609, 0.4707], ["O", 0.0206, 0.5189, 0.7657], ["O", 0.2271, 0.5454, 0.639], ["O", 0.4388, 0.3161, 0.6701], ["Al", 0.8632, 0.4667, 0.5206], ["O", 0.7887, 0.8051, 0.6379], ["O", 0.9852, 0.2093, 0.7172], ["Al", 0.5567, 0.1109, 0.5654], ["O", 0.0058, 0.967, 0.585], ["Al", 0.7349, 0.289, 0.7817], ["Al", 0.3641, 0.3252, 0.5654], ["O", 0.4307, 0.9868, 0.6622], ["O", 0.3122, 0.6215, 0.4899], ["O", 0.0084, 0.348, 0.9661]]}, "definitions": "The barrier for holes is the channel's valence edge less the insulator's, and that for electrons is the insulator's conduction edge less the channel's. By our own rule, the glass's valence edge passes over one filled level for every 20 anions, which in oxides usually puts it 0.2 to 0.7 eV under the highest, and with nitrogen can put it further. Its conduction edge passes over up to as many empty levels that are spread over fewer than ten atoms.", "run_times": ["r²SCAN and HSE06 on the channel's crystal in our DFT code (8 atoms): 279 s on 16 vCPUs (AMD EPYC).", "melt, quench and vibrations of the glass with PET-MAD, 6 runs (117 atoms): 1,820 to 1,961 s each on 4 vCPUs (AMD EPYC).", "r²SCAN relaxation of the glass in our DFT code, 6 runs (117 atoms): 81 to 266 s each on 16 vCPUs (AMD EPYC).", "levels of the glass in our DFT code, once with HSE06 and twice with dielectric-dependent PBE0, 6 runs (117 atoms): 115 to 319 s each on 16 vCPUs (AMD EPYC).", "melt and quench of the insulator on the channel with PET-MAD, 10 runs (269 atoms): 1,323 to 1,539 s each on 16 vCPUs (AMD EPYC).", "r²SCAN relaxation of the stack in our DFT code, 10 runs (269 atoms): 243 to 863 s each on 16 vCPUs (AMD EPYC, Intel Xeon)."]}